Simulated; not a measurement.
{"formula": "EuPd2Si2", "space_group": "I4/mmm", "property": "plasma frequency and Fermi velocity", "method": {"name": "r²SCAN", "program": "The DFT code and BoltzTraP2 26.3.1", "known_error": "In our tests on 28 metals, its plasma frequencies missed the measured ones by 13% in the median and were mostly too high, most of all in the magnets Fe and FeSn, at 1.7 and 2.6 times the measured."}, "notes": ["BoltzTraP2 interpolated the bands from 1417 irreducible k-points. The sums over the Fermi surface are at 300 K, without spin–orbit coupling. The plasma frequency is Drude's, unscreened. All electrons are taken to have one mean free path λ, which isn't calculated. Correlations that make electrons heavier are left out.", "These are the figures of the magnetic order that is given, and can change much with that order.", "The remaining notes are on the crystal's structure and ground state.", "r²SCAN puts Eu's filled 4f levels too high, which narrows the gap of a compound of divalent Eu or closes it, and its volume can be 5% too small. It also binds trivalent Eu too weakly, by about 0.6 eV for each Eu atom beyond its usual error, in our test against measurement.", "r²SCAN can choose the wrong magnetic order in a metal."], "caution": "The crystal's structure or ground state is in some doubt; see the notes after the results.", "structure": {"cell": {"a": 4.231, "c": 9.941}, "sites": [["Eu", "2a", 0, 0, 0], ["Pd", "4d", 0, 0.5, 0.25], ["Si", "4e", 0, 0, 0.3781]], "relaxed_in": "r²SCAN", "starting_structure": "a calculated one from the Materials Project"}, "values": {"plasma_frequency_eV": 4.03, "rms_fermi_velocity_1e5_m_per_s": 3.93, "resistivity_times_mean_free_path_1e-16_ohm_m2": 13.2, "lowest_plasma_frequency_eV": 3.84, "highest_plasma_frequency_eV": 4.12, "resistivity_times_mean_free_path_along_best_axis_1e-16_ohm_m2": 13.2, "resistivity_times_mean_free_path_along_worst_axis_1e-16_ohm_m2": 13.4}, "ground_state": {"method": "r²SCAN", "program": "dft", "energy_above_hull_meV_per_atom": 0, "magnetic_order": "antiferromagnetic"}, "notes_on_the_results": {"notes": ["The plasma frequency is 4.12 eV in the ab plane and 3.84 along c, with a root mean square of 4.03.", "The resistivity times λ is 13.2 × 10⁻¹⁶ Ω m² in the ab plane and 13.4 along c, with a harmonic mean of 13.2.", "The remaining notes are on the crystal's structure and ground state.", "Learned potentials relaxed some other structures of this formula and put them higher, and DFT didn't calculate them, so one may still be lower."]}, "run_times": {"this_property": ["r²SCAN single point with band energies, 9 runs (10 atoms, 576 k-points, spin-polarised): from 25 s (bands at 80 k-points) to 37 s (bands at 472 k-points) on 16 vCPUs (AMD EPYC), summing to 4.8 min.", "BoltzTraP2, band interpolation and Boltzmann transport, 4 runs (10 atoms, 26 bands): from 12 s (215 irreducible k-points) to 26 s (1,417 irreducible k-points) on 4 vCPUs (Intel Xeon), summing to 66 s.", "Together these used 82 vCPU-minutes."]}}